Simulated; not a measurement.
{"formula": "K2Cm2Ti3O10", "space_group": "I4/mmm", "property": "relaxed structure and formation energy", "method": {"name": "r²SCAN", "program": "dft", "known_error": "On compounds of Pa to Cm in our tests, with or without rVV10, it missed over 50 measured formation enthalpies by 0.07 to 0.08 eV per atom and 147 volumes by 2.2% on average."}, "notes": ["DFT took every step of the relaxation. No distortion of lower symmetry was looked for, except any that an order of spins or orbitals brings, so the crystal may be unstable against one.", "The values with spin–orbit coupling rest on a further run, with no atom moved and the spins started along c. All the others leave it out. With Pa to Cm we haven't tested the coupling's effect on the formation energy against measurement, and it can differ much between functionals and between programs.", "The hull is built from a list of measured and predicted phases of these elements, in the same method. Most of those were relaxed by a learned potential and then loosely by DFT, which in a few left the potential's cell as it was.", "In our tests the cohesive energies of 22 transition metals missed by 0.4 eV per atom on average, and a compound carries its elements' errors in proportion.", "In our tests the cohesive energies of Th to Cm missed by up to 1 eV per atom.", "The density takes Cm's mass number as 247.", "A label such as Ti1 counts that element's sites, in the structure's order.", "Nearly all the compounds of Cm from which the hull is built are copies of like elements' compounds, so a missing competing phase is likelier than usual.", "Curium has no stable isotope, so this crystal is radioactive.", "Its gap is called direct or indirect in the zone of the magnetic cell, which is twice as large as the crystal's primitive cell and folds its bands.", "The gap in r²SCAN is typically 20 to 30% too narrow, by our tests.", "With spin–orbit coupling a gap in r²SCAN is usually too narrow, so it needn't be nearer the real one than the gap without.", "r²SCAN can choose the wrong magnetic order, or give one to a crystal that really has none."], "caution": "Some of these results are doubtful; see the notes after them.", "values": {"formation_energy_eV_per_atom": -3.202, "energy_above_hull_meV_per_atom": 15, "cohesive_energy_eV_per_atom": 6.24, "band_gap_eV": 2.31, "gap_is_direct": true, "least_direct_gap_eV": 2.31, "density_g_per_cm3": 6.63, "volume_Å3_per_atom": 12.91, "magnetic_order": "antiferromagnetic", "kind_of_order_is_decided_in_this_method": true, "net_moment_μB_per_formula_unit": 0.0, "formation_energy_with_spin_orbit_eV_per_atom": -3.189, "band_gap_with_spin_orbit_eV": 2.1, "dimensions_of_bonding": 3, "is_polar": false, "nearest_neighbours_Å": {"Ti–O": 1.75, "Cm–O": 2.5, "K–O": 2.74}, "neighbours": {"K": "9 O (4 at 2.74, 1 at 2.76 and 4 at 3.10 Å)", "Cm": "12 O (4 at 2.50, 4 at 2.74 and 4 at 2.87 Å) [CmO₁₂ cuboctahedron]", "Ti1": "6 O (2 at 1.91 and 4 at 1.93 Å) [TiO₆ octahedron]", "Ti2": "6 O (1 at 1.75, 4 at 1.97 and 1 at 2.21 Å) [TiO₆ octahedron, uneven bonds, angles 78 to 102°]", "O1": "2 Ti at 1.93 Å (180° apart) and 4 Cm at 2.87 Å", "O2": "2 Ti at 1.91 and 2.21 Å (180° apart) and 4 Cm at 2.74 Å", "O3": "1 Ti at 1.75 Å and 5 K (4 at 2.74 and 1 at 2.76 Å)", "O4": "2 Ti at 1.97 Å (156° apart), 2 Cm at 2.50 Å and 2 K at 3.10 Å"}, "shortest_distances_of_other_pairs_Å": {"Cm–Ti": 3.38, "K–Ti": 3.39, "K–K": 3.69, "Cm–Cm": 3.86, "Ti–Ti": 3.86}, "lowest_mixture_of_other_formulas": [{"formula": "KCmTiO4", "space_group": "Pbcm", "share_of_atoms": 0.549, "formation_energy_eV_per_atom": -3.176, "structure_is_by_analogy": true}, {"formula": "K2Ti3O7", "space_group": "P2_1/m", "share_of_atoms": 0.235, "formation_energy_eV_per_atom": -3.044, "structure_is_by_analogy": true}, {"formula": "Cm2Ti2O7", "space_group": "P2_1", "share_of_atoms": 0.216, "formation_energy_eV_per_atom": -3.513, "structure_is_by_analogy": true}], "energy_above_that_mixture_meV_per_atom": 15}, "structure": {"cell": {"a": 3.856, "c": 29.533}, "sites": [["K", "4e", 0, 0, 0.2921], ["Cm", "4e", 0, 0, 0.4281], ["Ti", "2a", 0, 0, 0], ["Ti", "4e", 0, 0, 0.1394], ["O", "4c", 0, 0.5, 0], ["O", "4e", 0, 0, 0.0646], ["O", "4e", 0, 0, 0.1986], ["O", "8g", 0, 0.5, 0.1257]], "relaxed_in": "r²SCAN", "before_relaxation": {"source": "a guess, made by putting other elements into another crystal's structure, with its cell estimated from like compounds, by learned potentials and a fit to DFT's volumes", "space_group": "I4/mmm", "cell": {"a": 3.869, "c": 29.753}, "sites": [["K", "4e", 0, 0, 0.2923], ["Cm", "4e", 0, 0, 0.428], ["Ti", "2a", 0, 0, 0], ["Ti", "4e", 0, 0, 0.1388], ["O", "4c", 0, 0.5, 0], ["O", "4e", 0, 0, 0.0639], ["O", "4e", 0, 0, 0.1978], ["O", "8g", 0, 0.5, 0.1249]]}}, "notes_on_the_results": {"notes": ["Through its 12 O, Cm shares faces with 5 Cm and 8 Ti, and corners with 8 Cm. Through its 6 O, Ti1 shares faces with 8 Cm, and corners with 6 Ti (Ti–O–Ti 180°). Through its 6 O, Ti2 shares faces with 4 Cm, and corners with 5 Ti (Ti–O–Ti 156 to 180°). That count leaves out K.", "The formation energy is relative to bcc K, antiferromagnetic distorted double hcp Cm, ω-Ti (lower in r²SCAN than its usual form) and O₂ molecules.", "Another structure of this formula, one built by analogy with a form of K₂Nd₂Ti₃O₁₀, in space group Fmm2, lies 2 meV per atom below the crystal, which counts as a tie, and has nearly the same volume.", "The relaxed crystal is itself among the listed phases, one built by analogy with a form of K₂La₂Ti₃O₁₀.", "Its band edges weren't searched for again with spin–orbit coupling, so its gap with that may be too wide."]}, "run_times": {"relaxation_and_ground_state": ["r²SCAN single point, 7 runs (spin-polarised): from 28 s (17 atoms, 49 k-points, light settings) to 80 s (17 atoms, 200 k-points) on 4 vCPUs (Intel Xeon), summing to 5.9 min.", "r²SCAN single point, 5 runs (34 atoms, spin-polarised): from 7 s (36 k-points, light settings) to 34 s (100 k-points) on 16 vCPUs, summing to 89 s.", "r²SCAN relaxation (17 atoms, 49 k-points, spin-polarised, 11 steps): 55 s on 16 vCPUs (Intel Xeon).", "r²SCAN single point with band energies, 3 runs (34 atoms, spin-polarised): from 21 s (24 k-points, bands at 8 k-points) to 43 s (100 k-points, bands at 8 k-points) on 16 vCPUs, summing to 91 s.", "r²SCAN+SOC single point with band energies (34 atoms, 24 k-points, bands at 8 k-points): 7.0 min on 16 vCPUs (Intel Xeon).", "Together these used 3.3 vCPU-hours."]}}